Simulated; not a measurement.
{"formula": "Ni8Si2As", "space_group": "Immm", "property": "plasma frequency and Fermi velocity", "method": {"name": "r²SCAN", "program": "The DFT code and BoltzTraP2 26.3.1", "known_error": "In our tests on 28 metals, its plasma frequencies missed the measured ones by 13% in the median and were mostly too high, most of all in the magnets Fe and FeSn, at 1.7 and 2.6 times the measured."}, "notes": ["BoltzTraP2 interpolated the bands from 766 irreducible k-points. The sums over the Fermi surface are at 300 K, without spin–orbit coupling. The plasma frequency is Drude's, unscreened. All electrons are taken to have one mean free path λ, which isn't calculated. Correlations that make electrons heavier are left out."], "structure": {"cell": {"a": 3.629, "b": 6.301, "c": 10.661}, "sites": [["Ni", "4g", 0, 0.3054, 0], ["Ni", "4i", 0, 0, 0.1502], ["Ni", "8l", 0, 0.2249, 0.337], ["Si", "4j", 0.5, 0, 0.3153], ["As", "2b", 0, 0.5, 0.5]], "relaxed_in": "r²SCAN", "starting_structure": "a calculated one from the Alexandria database"}, "values": {"plasma_frequency_eV": 3.4, "rms_fermi_velocity_1e5_m_per_s": 3.24, "resistivity_times_mean_free_path_1e-16_ohm_m2": 15.1, "lowest_plasma_frequency_eV": 2.68, "highest_plasma_frequency_eV": 3.87, "resistivity_times_mean_free_path_along_best_axis_1e-16_ohm_m2": 11.1, "resistivity_times_mean_free_path_along_worst_axis_1e-16_ohm_m2": 22.4}, "ground_state": {"method": "r²SCAN", "program": "dft", "energy_above_hull_meV_per_atom": 56, "magnetic_order": "none"}, "notes_on_the_results": {"notes": ["The plasma frequency is 3.87 eV along b, 3.54 along c and 2.68 along a, with a root mean square of 3.40. On their own k-mesh, these sums have 0.47 states per eV and atom at the Fermi level.", "The resistivity times λ is 11.1 × 10⁻¹⁶ Ω m² along b, 15.6 along c and 22.4 along a, with a harmonic mean of 15.1.", "The remaining notes are on the crystal's structure and ground state.", "Another structure of this formula, one from Alexandria in space group C2/m, lies 7 meV per atom below the crystal."]}, "run_times": {"this_property": ["r²SCAN single point with band energies, 5 runs (11 atoms, 432 k-points): from 10 s (bands at 298 k-points) to 41 s (bands at 766 k-points) on 16 vCPUs, summing to 1.8 min.", "BoltzTraP2, band interpolation and Boltzmann transport, 3 runs (11 atoms, 7 bands): from 3 s (112 irreducible k-points) to 9 s (766 irreducible k-points) on 4 vCPUs (AMD EPYC), summing to 18 s.", "Together these used 29 vCPU-minutes."]}}